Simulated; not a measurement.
{"formula": "PdSn2", "space_group": "I4_1/acd", "property": "surface energy and work function", "of": {"face": "(0 0 1)", "terminations": ["2 Sn, with Pd at 1.44 Å beneath it as cut", "Pd, with 2 Sn at 1.63 Å beneath it as cut"]}, "method": {"name": "r²SCAN on a slab", "program": "dft", "known_error": "In our r²SCAN tests, work functions were 0.2 eV too low on average and up to 0.7 (37 faces of 16 crystals), and five elements' mean surface energies within 21% of measurement; compounds' are untested."}, "notes": ["The surface stress is rough: in our test on one face of a metal, it went from 0.8 to 1.9 N/m with the mesh and the thickness.", "The cut breaks 18.8 Pd–Sn (2.85 Å), 9.4 Sn–Sn (3.18 Å) and 4.7 Pd–Pd (2.87 Å) bonds per nm², for the two new faces together.", "The slab's two sides differ, so its energy and stress are their means, and any pair of numbers is in the order of the terminations.", "The slab is bare and stoichiometric. A learned potential (PET-OMat) chose its cut and starting positions, from which r²SCAN relaxed it, with its middle held. A reconstruction may have been missed, and no other thickness was tried.", "The values leave out spin–orbit coupling.", "The remaining notes are on the crystal's structure and ground state.", "A real form can lie above another if it is made at high pressure or temperature. DFT can also misrank two forms, as r²SCAN puts rutile above anatase, and hcp Co above bcc."], "structure": {"origin_choice": 2, "cell": {"a": 6.531, "c": 24.566}, "sites": [["Pd", "16d", 0, 0.25, 0.3166], ["Sn", "16e", 0.2508, 0, 0.25], ["Sn", "16f", 0.159, 0.409, 0.125]], "relaxed_in": "r²SCAN", "starting_structure": "a measured one from the Crystallography Open Database", "slab": {"atoms": 24, "thickness_A": 12.3, "surface_cell": {"a": 6.53, "b": 6.53, "gamma": 90.0}}}, "values": {"mean_surface_energy_J_per_m2": 0.8, "work_function_eV": [4.18, 4.18], "mean_tensile_surface_stress_averaged_over_directions_N_per_m": 0.6, "outer_atoms_move_out_from_slab_middle_A": [{"Sn": 0.12}, {"Pd": -0.39}]}, "ground_state": {"method": "r²SCAN", "program": "dft", "energy_above_hull_meV_per_atom": 7, "magnetic_order": "none"}, "notes_on_the_results": {"notes": ["Another cut of this face gives 0.8 J/m², as the mean of its two sides.", "The remaining notes are on the crystal's structure and ground state.", "The crystal lies 7 meV per atom above another structure of this formula, one built by analogy with a form of PtSn₂, in space group Fm-3m."]}, "run_times": {"this_property": ["The learned potential PET-OMat, first guess at the structure, which DFT may not use (24 atoms): 9 s on 4 vCPUs (AMD EPYC).", "The learned potential PET-OMat, screening and relaxations of candidate slabs, 4 runs: from 52 s (at most 112 atoms, 1 face) to 5.7 min (at most 112 atoms, 12 faces) on 16 vCPUs (AMD EPYC), summing to 12 min.", "r²SCAN relaxation in a fixed cell, 6 runs (cell with vacuum): from 39 s (24 atoms, 36 k-points, 4 steps) to 5.4 min (96 atoms, 9 k-points, 9 steps) on 16 vCPUs (AMD EPYC), summing to 16 min.", "r²SCAN single point, 10 runs: from 35 s (24 atoms, 81 k-points, cell with vacuum) to 5.2 min (96 atoms, 25 k-points, cell with vacuum) on 16 vCPUs (AMD EPYC), summing to 25 min.", "Together these used 14 vCPU-hours.", "These runs were for 6 cuts of its faces together."]}}